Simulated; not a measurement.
{"formula": "La2CuTi3O10", "space_group": "I-4m2", "property": "band gap and magnetic moments under pressure", "method": {"name": "r²SCAN, from cells of slightly less and more volume with the shape and atoms relaxed, at 0 K", "program": "dft", "known_error": "In our tests of r²SCAN on nine mostly stiff crystals without moments, the gap's dE/d ln V was on average 1.0 eV from the measured one and its dE/dP 7 meV per GPa, though a soft crystal's error per GPa can be many times that, and those tests say nothing of a magnet's slopes."}, "notes": ["The remaining notes are on the crystal's structure and ground state.", "r²SCAN can choose the wrong magnetic order, or give one to a crystal that really has none."], "caution": "Some of these results are doubtful; see the notes after them.", "structure": {"cell": {"a": 3.831, "c": 26.096}, "sites": [["La", "4e", 0, 0, 0.4173], ["Cu", "2c", 0, 0.5, 0.25], ["Ti", "2a", 0, 0, 0], ["Ti", "4e", 0, 0, 0.1621], ["O", "4e", 0, 0, 0.0741], ["O", "4e", 0, 0, 0.2307], ["O", "4f", 0, 0.5, 0.0007], ["O", "4f", 0, 0.5, 0.1474], ["O", "4f", 0, 0.5, 0.6443]], "relaxed_in": "r²SCAN", "starting_structure": "a calculated one from the Materials Project"}, "values": {"gap_slope_with_pressure_meV_per_GPa": null, "gap_slope_with_log_volume_eV": null, "least_direct_gap_slope_with_log_volume_eV": null, "log_moment_slope_with_log_volume": 1.22, "hydrostatic_bulk_modulus_GPa": 134}, "ground_state": {"method": "r²SCAN", "program": "dft", "energy_above_hull_meV_per_atom": 60, "band_gap_eV": 1.13, "magnetic_order": "antiferromagnetic"}, "notes_on_the_results": {"notes": ["With 2% less and more volume (steps of 0.02 in ln V), and the shape and atoms relaxed, in the same magnetic order, the pressure changes by +2.75 and −2.61 GPa, which is a bulk modulus of 134 GPa. Each 1% of volume changes a by 0.13% and c by 0.74%.", "The r²SCAN gap changes by −28 meV when squeezed and by +18 meV when stretched. Those make no single slope. The squeezed side alone gives a dE/d ln V of 1.42 eV and the stretched side 0.89, and neither counts as a result.", "The least direct gap changes by 0 meV when squeezed and by −8 meV when stretched. Those make no single slope. The squeezed side alone gives a dE/d ln V of 0.01 eV and the stretched side −0.41, and neither counts as a result.", "The integral of the spin density's size, which is 0.05 μB per atom, changes by −2.68% when squeezed and by +2.21% when stretched, so d ln m/d ln V is 1.22.", "The remaining notes are on the crystal's structure and ground state.", "Without a U, the gap in r²SCAN of a compound with moments on an open d shell can be several times too narrow."]}, "run_times": {"this_property": ["r²SCAN relaxation in a fixed cell, 6 runs (32 atoms, 100 k-points, spin-polarised): from 80 s (3 steps) to 2.2 min (5 steps) on 16 vCPUs (AMD EPYC), summing to 11 min.", "r²SCAN single point with band energies, 3 runs (32 atoms, 100 k-points, bands at 27 k-points, spin-polarised): 47 to 61 s each on 16 vCPUs (AMD EPYC), summing to 2.6 min.", "Together these used 3.7 vCPU-hours."]}}